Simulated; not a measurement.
{"formula": "HfNiRuAl", "space_group": "F-43m", "property": "Bader charges", "method": {"name": "r²SCAN, with Bader's analysis of the density", "program": "our DFT code", "known_error": "In our tests on over 100 crystals, our DFT code's and VASP's mean charges of an element differed by 0.01 e in the median, and by about 0.3 e at most, in perchlorates, where our DFT code's match a calculation with all the electrons."}, "notes": ["A Bader charge is not an oxidation state: in a salt it's usually smaller, and in an alloy it also counts how the atoms share the space.", "Our own script averages the atoms' charges, and gives any maximum of the density on a bond between two like atoms of a non-metal or metalloid to those atoms.", "Electrons between the atoms, as in an electride, count as an atom's unless the density has a maximum there.", "The values leave out spin–orbit coupling."], "caution": "The crystal's structure or ground state is in some doubt; see the notes after the results.", "values": {"mean_charges_e": {"Hf": 1.58, "Ni": -0.96, "Ru": -2.16, "Al": 1.54}, "mean_basin_volumes_Å3": {"Hf": 12.4, "Ni": 15.4, "Ru": 22.8, "Al": 7.6}}, "structure": {"cell": {"a": 6.156}, "sites": [["Hf", "4a", 0, 0, 0], ["Ni", "4c", 0.25, 0.25, 0.25], ["Ru", "4d", 0.75, 0.75, 0.75], ["Al", "4b", 0.5, 0.5, 0.5]], "relaxed_in": "r²SCAN", "starting_structure": "a calculated one from the Alexandria database"}, "ground_state": {"method": "r²SCAN", "program": "our DFT code", "energy_above_hull_meV_per_atom": 83, "magnetic_order": "ferromagnetic"}, "notes_on_the_results": {"notes": ["The remaining notes are on the crystal's structure and ground state.", "DFT often gives a metal weak moments that the real one lacks, so this one's may not be real."]}, "run_times": {"this_property": ["Our DFT code, r²SCAN single point with Bader charges (4 atoms, 15×15×15 k-mesh, spin-polarised): 54 s on 4 vCPUs (AMD EPYC)."]}}